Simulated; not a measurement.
{"defect": "Ca in place of Ga", "passivant": "H", "place": "3.0 Å into the Al₀.₂₅Ga₀.₇₅N from interface 1, the metal face, (0001), of Al₀.₂₅Ga₀.₇₅N under Si₃N₄", "stack": "Si₃N₄ on the polar faces of Al₀.₂₅Ga₀.₇₅N", "series": ["H beside an impurity on one Ga site of Al₀.₂₅Ga₀.₇₅N (at Ga120) in a stack of Si₃N₄ on the polar faces of Al₀.₂₅Ga₀.₇₅N, by the impurity"], "model": "The clean cell has 292 atoms and is 11.5 × 11.5 Å in the plane. It repeats 12 Å of Al₀.₂₅Ga₀.₇₅N and 11 Å of amorphous Si₃N₄, with no vacuum. In the plane the Al₀.₂₅Ga₀.₇₅N has r²SCAN's lattice constant of GaN (a = 3.184 Å). About a quarter of each plane's cations are Al, at random, but its band edges are an ordered alloy's. The film is one small network of about 3.0 g/cm³, which stands in for the glass. 10% of its atoms are H, which its band edges and permittivity leave out. Interface 1 has ten Ga–N and three Al–N bonds to the film. Interface 2 has seven N–Si bonds to the film, with three threefold N atoms left unbonded to it. Both faces' bonding was chosen by counting electrons, to fill every bond and to offset the crystal's polarisation. In r²SCAN the highest filled level, which lies mostly on N in the film, is 0.5 eV over the channel's valence edge. The cell has one twofold N atom, five fourfold N atoms and one fivefold Si atom. The cell has the bonds of a model of Si₃N₄ on the polar faces of GaN. That is one of 48 networks that were annealed by switching bonds under a model of springs, with 21 H atoms on chosen sorts of site. The learned potential PET-MAD relaxed the lowest, and r²SCAN chose among eight for a low energy, a clean gap, a small field in the channel and a usual density. The cell was aged until 47 anneals and pushes with PET-MAD proposed nothing that r²SCAN put 0.01 eV lower. r²SCAN then relaxed its atoms and its period. A real interface has many local structures, and this is only one.", "method": "Plane-wave PAW DFT in our DFT code, with waves that fade out about a cutoff of 510 eV and end at 561, the one k-point (¼, ¼, ¼) and 0.01 eV of Gaussian smearing. The meta-GGA r²SCAN and the screened hybrid HSE06 each relaxed all the atoms, at a fixed lattice. The learned potential PET-MAD, which knows no charge, relaxed 54 starts of the bare defect and 138 with the passivant, and proposed their forms. Rough neutral single points, and then the relaxed states' orbitals, suggested which charges could be stable with the Fermi level between about 0.0 and 4.0 eV on HSE06's scale below. No charge past ±4 was tried, nor past ±2 in a cell that differs from the clean one only by an O atom or an added H. r²SCAN relaxed the likeliest forms, and any that were built by rule, with the charge +1, 0 or −1 when bare and 0 with the passivant. In each charge that the bare defect or the passivated one held, it also relaxed any new form among the lowest two that another learned potential found from those forms and 32 or more distortions. For the bare and the passivated defect that search had two rounds, whose starts and forms are counted together, repeats included. The second had more and other distortions, and handed up to twice as many forms to r²SCAN. HSE06 relaxed the lowest of them, and further starts. Each charge's lowest state was then solved again with a free spin and a search for lower electronic states. A charge counts only if it stays at the defect, and its periodic images are removed by this study's own solution of Komsa and Pasquarello's model for layered dielectrics. The single points are only of the charges that HSE06 holds. So small a cell can't show a shallow level. A layer's band edges are calculated apart, in the same functional on a k-mesh, and lined up by the potential at its inner atoms. They are the bulk material's, and lack a thin layer's confinement, though a monolayer's are those of the lone sheet. A crystal's have r²SCAN's shift from spin–orbit coupling, which nothing else has, and a glass's lie in the tails of its bands. No energy has vibrations or temperature.", "known_errors": "Against 10 measured activation energies of H₂'s reaction with dangling bonds and of the H's loss, with zero-point terms, HSE06 was 0.35 eV off on average (16% of their size). That missed our marks, but beat predicting no change between like cases. The others' mean misses were: HISS 0.36 eV (17%), r²SCAN 0.39 eV (18%). At the Si and Ge of a channel, its barriers counted from H₂ in the gas were on average 0.33 eV too low (21%), and its energies to free an H atom 0.48 eV too high (18%). Some of the measured barriers count from H₂ dissolved in the oxide, which could move that first error by 0.1 eV (6%) either way. Those are all in Si, SiGe, SiC or SiO₂, and no other material's, passivant's or step's energy was checked. r²SCAN's anharmonic X–H stretches were on average 2.6% from 12 measured ones, some of them on free surfaces. That failed our check, as it did no better between like cases than predicting no change. Against 10 measured levels of dangling bonds at Si and SiC under SiO₂, HSE06 was 0.58 eV off on average (28% of the gap). That failed our check, as it did no better between like cases than predicting no change. On Si its +1/0 levels were on average 0.31 eV too low (28%), and its 0/−1 levels 0.13 eV too high (12%). On SiC those of a C adatom over a second-layer C, which may not be the measured centre, were 2.01 eV too high (62%). On the hollow site, which was tried afterwards, its +1/0 level was 0.43 eV too low (13%), and its 0/−1 level 0.92 eV too high (28%). Against 46 measured levels of main-group defects in bulk crystals, placed in the middle of such stacks' channels, HSE06 gave a value for 43, and was 0.13 eV off on average (7% of the gap). That missed our marks, but beat predicting no change between like cases. Against 24 measured levels of transition metals placed likewise, HSE06 was 0.18 eV off on average (13% of the gap). That passed our check. Against 9 measured levels in insulators, which are less surely assigned, HSE06 gave a value for 7, and was 0.54 eV off on average (8% of the insulator's calculated gap), mostly too low. That missed our marks, but beat predicting no change between like cases. Against 36 measured valence offsets at insulators, HSE06 was 0.73 eV off on average (36% of their size), mostly too low. That missed our marks, but beat predicting no change between like cases. HSE06's isotropic hyperfine couplings were a median of 22% from 9 measured ones. That missed our marks, but beat predicting no change between like cases. This stack's HSE06 barrier for holes from Al₀.₂₅Ga₀.₇₅N into amorphous Si₃N₄, at its (0001) face, is 0.83 eV (19% of the latter layer's calculated gap) under one laboratory's measurement. This stack's HSE06 barrier for electrons from Al₀.₂₅Ga₀.₇₅N into amorphous Si₃N₄, at its (0001) face, is 0.70 eV (94%) over one laboratory's measurement. At the nitride's K centre (a dangling bond on Si with three N behind it), HSE06 had the neutral's spin on that Si, as measured, at 6 of 6 sites, and the measured negative U at 2 of 6 sites (with no value at 1). The mean of its two levels was 1.22 eV too low (27% of the gap). This is no independent check. A 4×4 k-mesh moved r²SCAN's formation energies of seven defects by up to 0.03 eV (about 1%) in a stack on Si that is 12 Å wide, and a Si vacancy's by 0.18 eV (about 5%) in one of 11 Å. The search for forms had one round unless the method says two, and it can miss a lower one, above all in a glass. After one round, a harder search put some charge over 0.1 eV lower in r²SCAN in 18 of 70 random defects, by 0.55 eV on average (19% of those formation energies) and up to 1.3. After two, a third round did so in 8 of 50 others, by 0.47 eV on average (23% of those formation energies) and up to 1.0. A state with fewer than two unpaired electrons had our DFT code's light search for lower electronic states, and its standard one lowered none of 180 such states. In 139 defects, VASP's r²SCAN levels on the same structures differed by 0.02 eV on average (0.8% of the first layer's HSE06 gap). In 73 cases drawn at random, a wider search from another seed found a passivated form over 0.1 eV lower in r²SCAN for 21, by up to 3.44 eV (74% of its binding energy). In 69 cases, VASP's r²SCAN binding energy on the same structures differed by 0.03 eV on average (0.5%).", "notes": ["The lone interstitial: In HSE06's charge +1 it brings the new bonds N5–Al50 and N65–H293. In HSE06's charge −1 it brings the new bonds Al50–H293, Al51–H293 and Al56–H293.", "In HSE06 the valence band of amorphous Si₃N₄ reaches into the gap of Al₀.₂₅Ga₀.₇₅N, to 0.78 eV, so a level or a Fermi level under that lies in that band.", "With the passivant: No other charge was run, as no form had an orbital at the defect that could take one in that range. This cell can't show a shallow level.", "With the passivant: In charge 0 it lies 0.8 Å into the Al₀.₂₅Ga₀.₇₅N from interface 1, the metal face, (0001), of Al₀.₂₅Ga₀.₇₅N under Si₃N₄."], "conventions": "Edges, levels and orbitals count from each functional's own valence edge of Al₀.₂₅Ga₀.₇₅N, where that layer comes nearest to the bare defect, though a lone interstitial inside that layer counts from the edge at its own place. A built-in field makes that edge vary with depth, which moves any energy that changes the charge. A binding energy is what it takes to remove the passivant, and a reaction energy is negative where passivation gives energy off. An energy at an edge or at mid-gap has the Fermi level there in Al₀.₂₅Ga₀.₇₅N, and each defect in its lowest held charge. Atoms keep their numbers in the clean stack, added ones follow those, and z runs across the layers. Each near atom is at its periodic image nearest the defect, so a bond may cross the cell's edge. An IAO charge is an atom's charge in our DFT code's intrinsic atomic orbitals.", "band_edges_eV": {"HSE06": {"Al₀.₂₅Ga₀.₇₅N": {"valence": 0.0, "conduction": 3.72}, "amorphous Si₃N₄": {"valence": 0.78, "conduction": 5.22}}, "HISS": {"Al₀.₂₅Ga₀.₇₅N": {"valence": 0.0, "conduction": 4.6}, "amorphous Si₃N₄": {"valence": 0.71, "conduction": 5.98}}, "TASK": {"Al₀.₂₅Ga₀.₇₅N": {"valence": 0.0, "conduction": 3.68}, "amorphous Si₃N₄": {"valence": 0.88, "conduction": 5.39}}, "r²SCAN": {"Al₀.₂₅Ga₀.₇₅N": {"valence": 0.0, "conduction": 2.9}, "amorphous Si₃N₄": {"valence": 0.83, "conduction": 4.39}}, "G₀W₀ from HSE06, in the bulk crystal, on HSE06's scale, with no like correction to the defect's levels": {"known_error": "G₀W₀'s edges aren't shown to be better than the hybrids'. It has no vertex terms or vibrations, its gap of Si is 1.41 eV, or 26% over the 1.12 measured at room temperature, and a start from r²SCAN made seven crystals' gaps 6 to 15% narrower.", "Al₀.₂₅Ga₀.₇₅N": {"valence": -0.83, "conduction": 3.66}}}, "binding_energy_eV": {"against a free H atom": {"with both in charge 0": {"HSE06": 4.65, "HISS": 4.78}, "at the valence edge": {"HSE06": 4.65, "HISS": 4.78, "r²SCAN": 4.98}, "at mid-gap": {"HSE06": 3.69, "HISS": 3.74, "r²SCAN": 3.53}, "at the conduction edge": {"HSE06": 1.83, "HISS": 1.44, "r²SCAN": 2.08}}, "against interstitial H, as found at one place 5.8 Å into the Al₀.₂₅Ga₀.₇₅N": {"at the valence edge, where HSE06 gives that the charge +1": {"HSE06": 0.62, "r²SCAN": 1.55}, "at mid-gap, where HSE06 gives that the charge +1": {"HSE06": 1.52, "r²SCAN": 1.55}, "at the conduction edge, where HSE06 gives that the charge −1": {"HSE06": 0.59, "r²SCAN": 1.03}}}, "reaction_energy_at_mid-gap_eV": {"exchanging atoms with H₂ molecules": {"HSE06": -1.42, "HISS": -1.48, "r²SCAN": -1.2}}, "effect on the gap of Al₀.₂₅Ga₀.₇₅N": {"bare, it has a deep level in the gap; with the passivant, it is neutral across the gap": ["HSE06", "HISS"], "bare, it has the charge −1 across the gap, as a fixed charge or an ionised acceptor; with the passivant, it is neutral across the gap": ["r²SCAN"]}, "lowest_held_charges_as_the_Fermi_level_rises_through_that_gap": {"bare": {"HSE06": ["0", "−1"], "HISS": ["0", "−1"], "TASK": ["0", "−1"], "r²SCAN": ["−1"]}, "passivated": {"HSE06": ["0"], "HISS": ["0"], "r²SCAN": ["0"]}}, "charge_transition_levels_eV": {"bare": {"0/−1": {"HSE06": 0.9, "HISS": 1.27, "TASK": 0.55}}, "passivated": "No deep level was found."}, "agreement_of_the_functionals": {"spread_of_the_binding_energy_at_mid-gap": "0.21 eV, or 6% of HSE06's binding energy", "all_give_the_reaction_with_the_elements_one_sign": true, "all_give_one_effect_on_the_gap": false}, "bare_at_mid-gap_in_HSE06": [{"charge": "−1", "net_spin_moment_mu_B": 0, "atoms": [{"atom": "Ca293", "bonds_angstrom": {"N105": 2.225, "N97": 2.235, "N104": 2.246, "N135": 2.311}, "bond_angles_degrees": [104.6, 107.2, 107.6, 110.0, 110.5, 116.4], "iao_charge": 1.81}], "new_bonds_angstrom": {"N97–Ca293": 2.23, "N104–Ca293": 2.25, "N105–Ca293": 2.23, "N135–Ca293": 2.31}, "largest_move_of_a_host_atom_angstrom": {"within 5 Å": 0.36, "beyond": 0.1}, "included_correction_for_periodic_images_eV": 0.09}], "passivated_in_HSE06": [{"charge": "0", "net_spin_moment_mu_B": 0, "atoms": [{"atom": "Ca293", "bonds_angstrom": {"N105": 2.214, "N97": 2.224, "N104": 2.248, "N135": 2.358}, "bond_angles_degrees": [104.4, 106.7, 108.6, 110.9, 111.5, 114.3], "iao_charge": 1.82}, {"atom": "H294", "bonds_angstrom": {"N253": 1.022}, "iao_charge": 0.32}], "new_bonds_angstrom": {"N97–Ca293": 2.22, "N104–Ca293": 2.25, "N105–Ca293": 2.21, "N135–Ca293": 2.36, "N253–H294": 1.02}, "largest_move_of_a_host_atom_angstrom": {"within 5 Å": 0.4, "beyond": 0.12}, "included_correction_for_periodic_images_eV": -0.04, "near_atoms_angstrom": {"N135": [0.17, 0.55, 0.06], "Ga149": [-0.28, -1.32, 0.04], "Ca293": [0.18, 0.48, -2.3], "H294": [-0.18, -0.48, 2.3], "N253": [-0.39, -1.44, 2.02], "N104": [-0.33, -1.53, -3.16], "H156": [-1.1, 1.8, 2.84], "N240": [2.7, 0.6, 2.31], "Si211": [0.95, -2.48, 2.62], "Si198": [-2.08, -1.86, 2.51], "N276": [2.49, -2.07, 2.02], "N105": [-1.34, 1.84, -3.14], "N97": [2.17, 1.04, -3.12], "N242": [0.29, 1.39, 3.98], "Si229": [2.01, 1.38, 3.59], "Al106": [2.42, 2.72, -2.41], "N262": [-1.93, -1.36, 4.18], "N275": [0.7, -2.46, 4.34], "Si225": [-0.59, -1.66, 5.23]}}], "hydrogen's_vibrations_in_r²SCAN": {"charge": "0", "stretches_with_only_that_bond's_atoms_moving_per_cm": [{"bond": "N253–H294", "length_angstrom": 1.024, "with_H": {"harmonic": 3373, "anharmonic_fundamental": 3213}, "with_D": {"harmonic": 2464, "anharmonic_fundamental": 2379}}], "harmonic_modes_of_its_H_with_all_other_atoms_held_per_cm": [918, 1128, 3269], "their_zero_point_energy_eV": {"H": 0.329, "D": 0.233}}, "higher_forms_with_the_passivant": {"charge 0": {"r²SCAN": [{"eV_higher": 0.23, "net_spin_moment_mu_B": 0, "new_bonds_angstrom": {"N97–Ca293": 2.24, "N104–Ca293": 2.26, "N105–Ca293": 2.23, "N135–Ca293": 2.44, "N135–H294": 1.03}}, {"eV_higher": 0.99, "net_spin_moment_mu_B": 0, "new_bonds_angstrom": {"N97–Ca293": 2.29, "N97–H294": 1.02, "N104–Ca293": 2.24, "N105–Ca293": 2.22, "N135–Ca293": 2.3}}, {"eV_higher": 1.05, "net_spin_moment_mu_B": 0, "new_bonds_angstrom": {"N97–Ca293": 2.24, "N104–Ca293": 2.33, "N104–H294": 1.02, "N105–Ca293": 2.23, "N135–Ca293": 2.31}}, {"eV_higher": 1.55, "net_spin_moment_mu_B": 0, "new_bonds_angstrom": {"N97–H294": 1.02, "N104–Ca293": 2.27, "N105–Ca293": 2.18, "N135–Ca293": 2.23, "Ca293–H294": 1.99}}, {"eV_higher": 1.58, "net_spin_moment_mu_B": 0, "new_bonds_angstrom": {"N97–H294": 1.02, "N104–Ca293": 2.2, "N105–Ca293": 2.24, "N135–Ca293": 2.25, "Ca293–H294": 1.99}}, {"eV_higher": 2.03, "net_spin_moment_mu_B": 0, "new_bonds_angstrom": {"N91–H294": 1.02, "N97–Ca293": 2.24, "N104–Ca293": 2.25, "N105–Ca293": 2.24, "Ga114–H294": 1.9, "N135–Ca293": 2.3}, "broken_bonds_angstrom": {"N91–Ga114": 2.75}}]}}, "run_times": ["r²SCAN relaxation in our DFT code, 25 runs (292 to 293 atoms): 58 to 549 s each on 16 vCPUs (AMD EPYC, Intel Xeon).", "search of the defect's forms with the learned potential PET-MAD, 6 runs (292 to 293 atoms): 203 to 644 s each on 16 vCPUs (AMD EPYC, Intel Xeon).", "r²SCAN single point with a search for lower states in our DFT code, 4 runs (292 to 293 atoms): 136 to 545 s each on 16 vCPUs (AMD EPYC, Intel Xeon).", "r²SCAN rough single points on the proposed forms in our DFT code, 15 runs (292 to 293 atoms): 51 to 198 s each on 16 vCPUs (AMD EPYC, AMD EPYC 9755, Intel Xeon, Intel Xeon 6975P-C).", "r²SCAN relaxation in our DFT code, 20 runs (292 to 293 atoms): 12 to 44 s each on one H100.", "relaxations with a learned potential, and not DFT, 11 runs (292 to 293 atoms): 7 to 16 s each on one shared H100.", "r²SCAN single point with a search for lower states in our DFT code, 3 runs (292 to 293 atoms): 13 to 18 s each on one H100.", "HSE06 relaxation in our DFT code (292 atoms): 342 s on 16 vCPUs (AMD EPYC).", "HSE06 single point with a search for lower states in our DFT code, 4 runs (292 to 293 atoms): 33 to 58 s each on one H200.", "HSE06 relaxation in our DFT code, 4 runs (292 to 293 atoms): 24 to 44 s each on one H100.", "HSE06 single point with a search for lower states in our DFT code, 3 runs (292 to 293 atoms): 37 to 52 s each on one H100.", "HISS single point with a search for lower states in our DFT code, 3 runs (292 to 293 atoms): 51 to 94 s each on one H100.", "HISS single point with a search for lower states in our DFT code (292 atoms): 59 s on one H200.", "TASK single point with a search for lower states in our DFT code, 2 runs (292 atoms): 13 to 24 s each on one H100.", "TASK single point with a search for lower states in our DFT code (292 atoms): 134 s on 16 vCPUs (AMD EPYC).", "r²SCAN displacements of hydrogen in our DFT code (293 atoms): 672 s on 16 vCPUs (Intel Xeon 6975P-C).", "HSE06 relaxation in our DFT code, 5 runs (293 atoms): 14 to 27 s each on one H200."]}